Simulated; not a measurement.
{"material": "Rh(001) on Ni₂B(112) (CuAl₂ structure)", "family": "metal films on borides", "design": {"metal": "Rh(001)", "substrate": "Ni2B(112)"}, "interface": "Rh(001) on Ni₂B(112) (CuAl₂ structure)", "metal_structure": "fcc", "model": "A clean film on a clean face, at 0 K. It is strained to a common cell with at least six of its atoms to a layer, and never to a smaller one or a multiple of that, even where the two lattices match, so it usually meets the face at many different sites. The work of adhesion is the work to part them, or twice the metal's surface energy if that is less. The contact angle follows from it by the Young–Dupré equation.", "method": "r²SCAN+rVV10 with PAW at 450 eV, in the DFT code. The learned potential PET-MAD searched for the face's reconstruction and the film's placing, and DFT relaxed the lowest that it found, with the ceramic's lower half held and the film's outer layers rigid. There is no dipole correction. Each material's crystal and surface energy, and an insulator's band edges, were calculated once beforehand, and aren't among this design's timed runs.", "check_against_measurements": {"summary": "The work of adhesion was compared with published wetting, mostly read at second hand (Samsonov 1973, Passerone 2006 and 2007, and others). Nearly all is of liquid drops, whose works were divided by 0.78, the median ratio of the liquids' measured tensions to the calculated surface energies. On 18 pairs, changes were 1.21 J/m² off, against 1.36 for predicting none. All 18 were calculated to wet fully, though 13 were measured at over 90°, perhaps on oxidised faces. Each value is then twice the metal's surface energy, whatever the substrate. With one disputed pair, Cu on TiB₂, the method is no better than predicting no change. The height is unchecked. Those pairs are all on TiB₂, ZrB₂ and HfB₂, so the other borides are unchecked, as are films of Sb, Bi and compounds.", "properties": {"work of adhesion": {"bar": "missed, with an error in a change of 1.21 J/m² where at most 0.45 was allowed, and 55% of signs right where 80% were needed", "least_change_taken_as_resolved": "1.3 J/m²"}}}, "caution": "Some of these results are doubtful; see the notes after them.", "work_of_adhesion_J_per_m2": 4.67, "work_to_part_J_per_m2": 4.67, "work_to_part_before_sides_relax_J_per_m2": 5.57, "work_to_part_by_PET_MAD_J_per_m2": 3.87, "given_back_as_sides_relax_J_per_m2": {"film": 0.45, "ceramic": 0.45}, "contact_angle_degrees": 59, "metal_surface_energy_J_per_m2": 3.08, "ceramic_surface_energy_mean_of_both_faces_J_per_m2": 2.88, "first_layer_above_highest_ceramic_atom_angstrom": 1.37, "first_layer_to_nearest_ceramic_atom": {"Rh–Ni": {"least_angstrom": 2.3, "mean_angstrom": 2.47, "film_atoms": 12, "film_atoms_near_the_least": 11, "near_means_within_angstrom": 0.35}, "Rh–B": {"least_angstrom": 2.1, "mean_angstrom": 2.39, "film_atoms": 12, "film_atoms_near_the_least": 9, "near_means_within_angstrom": 0.35}}, "in_the_top_angstrom_of_a_cell_of_the_bare_face": "3 Ni and 2 B", "area_angstrom2": 84.8, "film_principal_strains": [0.0307, -0.0445], "angle_as_laid_between_film_shortest_in_plane_bond_and_face_shortest_repeat_degrees": 26.1, "k_mesh": [3, 3, 1], "crystals": ["Ni₂B is indexed in I4/mcm, with a = 4.919 Å, c = 4.199 Å, as DFT relaxed it. It started from the Crystallography Open Database's entry 1511265, which PET-MAD relaxed first."], "structure_relaxed_by_PET_MAD": {"cell_angstrom": [[-6.957, 4.063, 0.0], [-6.957, -8.126, 0.0], [0.0, 0.0, 26.602]], "elements": ["Ni", "Ni", "Ni", "Ni", "Ni", "Ni", "B", "B", "B", "Ni", "Ni", "Ni", "B", "B", "B", "Ni", "Ni", "Ni", "Ni", "Ni", "Ni", "Ni", "Ni", "Ni", "Ni", "Ni", "Ni", "B", "B", "B", "B", "B", "B", "Ni", "Ni", "Ni", "Ni", "Ni", "Ni", "Ni", "Ni", "Ni", "Ni", "Ni", "Ni", "B", "B", "B", "B", "B", "B", "Ni", "Ni", "Ni", "Ni", "Ni", "Ni", "Ni", "Ni", "Ni", "Ni", "Ni", "Ni", "B", "B", "B", "B", "B", "B", "Ni", "Ni", "Ni", "Ni", "Ni", "Ni", "Ni", "Ni", "Ni", "B", "B", "B", "Ni", "Ni", "Ni", "B", "B", "B", "Ni", "Ni", "Ni", "Rh", "Rh", "Rh", "Rh", "Rh", "Rh", "Rh", "Rh", "Rh", "Rh", "Rh", "Rh", "Rh", "Rh", "Rh", "Rh", "Rh", "Rh", "Rh", "Rh", "Rh", "Rh", "Rh", "Rh", "Rh", "Rh", "Rh", "Rh", "Rh", "Rh", "Rh", "Rh", "Rh", "Rh", "Rh", "Rh", "Rh", "Rh", "Rh", "Rh", "Rh", "Rh", "Rh", "Rh", "Rh", "Rh", "Rh", "Rh"], "positions_angstrom": [[-8.696, -3.377, 5.5], [-1.74, 0.686, 5.5], [-8.696, 0.686, 5.5], [-4.0, -4.5, 6.013], [-10.957, -4.5, 6.013], [-4.0, -0.437, 6.013], [-10.349, -2.422, 6.047], [-3.392, 1.641, 6.047], [-3.392, -2.422, 6.047], [-6.436, -4.5, 6.013], [-6.436, 3.626, 6.013], [-6.436, -0.437, 6.013], [-7.044, -2.422, 6.047], [-7.044, -6.485, 6.047], [-7.044, 1.641, 6.047], [-8.696, -1.335, 6.594], [-8.696, -5.398, 6.594], [-1.74, -1.335, 6.594], [-12.175, -2.424, 6.922], [-5.218, 1.639, 6.922], [-5.218, -2.424, 6.922], [-7.523, -3.39, 7.808], [-7.523, -7.452, 7.808], [-7.523, 0.673, 7.808], [-9.87, -3.39, 7.808], [-2.913, 0.673, 7.808], [-2.913, -3.39, 7.808], [-6.936, -1.365, 7.744], [-6.936, -5.427, 7.744], [-6.936, 2.698, 7.744], [-10.457, -1.364, 7.745], [-10.457, -5.427, 7.745], [-3.5, -1.364, 7.745], [-5.218, -4.402, 8.351], [-12.174, -4.402, 8.351], [-5.218, -0.339, 8.351], [-8.696, -1.292, 8.962], [-8.696, -5.355, 8.962], [-1.739, -1.292, 8.962], [-11.001, -2.297, 9.569], [-4.044, 1.766, 9.569], [-4.044, -2.297, 9.569], [-6.39, -6.36, 9.569], [-6.39, 1.766, 9.569], [-6.39, -2.297, 9.569], [-10.435, -0.265, 9.569], [-10.435, -4.328, 9.569], [-3.478, -0.265, 9.569], [-6.956, -0.265, 9.569], [-6.956, -4.328, 9.569], [-6.956, 3.798, 9.569], [-8.672, -3.294, 10.198], [-1.748, 0.763, 10.168], [-8.718, 0.76, 10.17], [-5.206, -4.232, 10.8], [-12.186, -4.229, 10.778], [-5.214, -0.201, 10.774], [-7.497, -1.215, 11.37], [-7.497, -5.252, 11.364], [-7.516, 2.865, 11.339], [-9.897, -1.19, 11.42], [-9.871, -5.294, 11.323], [-2.946, -1.174, 11.384], [-6.924, -3.217, 11.448], [-6.943, -7.277, 11.427], [-6.958, 0.841, 11.286], [-10.43, -3.231, 11.344], [-3.527, 0.843, 11.421], [-3.496, -3.21, 11.46], [-12.133, -2.152, 12.161], [-5.204, 1.873, 12.074], [-5.223, -2.164, 12.16], [-8.729, -3.146, 12.58], [-1.758, 0.827, 12.519], [-8.664, 0.956, 12.518], [-3.902, -4.091, 13.323], [-10.986, -4.166, 13.05], [-4.1, -0.082, 13.259], [-10.379, -2.1, 13.408], [-3.518, 1.906, 13.355], [-3.456, -2.112, 13.172], [-6.385, -4.176, 13.225], [-13.392, -4.198, 13.161], [-6.45, 0.086, 13.087], [-6.92, -2.15, 13.251], [-6.972, -6.245, 13.153], [-7.046, 1.966, 13.78], [-8.491, -1.063, 13.624], [-8.771, -5.222, 13.511], [-1.845, -1.101, 13.713], [-8.403, 0.941, 15.209], [-10.797, 2.234, 15.234], [-12.106, -0.092, 15.478], [-12.052, -2.725, 14.776], [-14.22, -4.568, 15.49], [-13.105, 3.576, 15.413], [-14.429, 1.179, 15.179], [-14.291, -1.686, 15.252], [-16.578, -3.154, 15.182], [-9.84, -1.501, 15.474], [-16.965, -0.186, 15.304], [-19.073, -2.034, 14.77], [-6.713, 1.487, 17.214], [-9.074, 2.828, 17.242], [-10.244, 0.489, 17.268], [-11.512, -1.874, 17.337], [-12.403, -4.304, 17.204], [-11.35, 4.183, 17.187], [-12.574, 1.826, 17.24], [-13.792, -0.48, 17.403], [-14.862, -2.934, 17.368], [-14.89, 3.2, 17.239], [-16.076, 0.865, 17.384], [-17.162, -1.617, 17.336], [-8.51, 0.99, 19.208], [-10.829, 2.344, 19.208], [-11.988, -0.026, 19.208], [-13.148, -2.396, 19.208], [-14.307, -4.766, 19.208], [-13.148, 3.699, 19.208], [-14.307, 1.329, 19.208], [-15.466, -1.041, 19.208], [-16.626, -3.411, 19.208], [-9.669, -1.38, 19.208], [-17.785, 0.313, 19.208], [-18.945, -2.057, 19.208], [-6.771, 1.498, 21.102], [-9.09, 2.852, 21.102], [-10.249, 0.482, 21.102], [-11.409, -1.888, 21.102], [-12.568, -4.258, 21.102], [-11.409, 4.206, 21.102], [-12.568, 1.836, 21.102], [-13.727, -0.534, 21.102], [-14.887, -2.904, 21.102], [-14.887, 3.191, 21.102], [-16.046, 0.821, 21.102], [-17.206, -1.549, 21.102]]}, "structure_relaxed_by_DFT": {"cell_angstrom": [[-6.957, 4.063, 0.0], [-6.957, -8.126, 0.0], [0.0, 0.0, 26.602]], "elements": ["Ni", "Ni", "Ni", "Ni", "Ni", "Ni", "B", "B", "B", "Ni", "Ni", "Ni", "B", "B", "B", "Ni", "Ni", "Ni", "Ni", "Ni", "Ni", "Ni", "Ni", "Ni", "Ni", "Ni", "Ni", "B", "B", "B", "B", "B", "B", "Ni", "Ni", "Ni", "Ni", "Ni", "Ni", "Ni", "Ni", "Ni", "Ni", "Ni", "Ni", "B", "B", "B", "B", "B", "B", "Ni", "Ni", "Ni", "Ni", "Ni", "Ni", "Ni", "Ni", "Ni", "Ni", "Ni", "Ni", "B", "B", "B", "B", "B", "B", "Ni", "Ni", "Ni", "Ni", "Ni", "Ni", "Ni", "Ni", "Ni", "B", "B", "B", "Ni", "Ni", "Ni", "B", "B", "B", "Ni", "Ni", "Ni", "Rh", "Rh", "Rh", "Rh", "Rh", "Rh", "Rh", "Rh", "Rh", "Rh", "Rh", "Rh", "Rh", "Rh", "Rh", "Rh", "Rh", "Rh", "Rh", "Rh", "Rh", "Rh", "Rh", "Rh", "Rh", "Rh", "Rh", "Rh", "Rh", "Rh", "Rh", "Rh", "Rh", "Rh", "Rh", "Rh", "Rh", "Rh", "Rh", "Rh", "Rh", "Rh", "Rh", "Rh", "Rh", "Rh", "Rh", "Rh"], "positions_angstrom": [[-8.696, -3.377, 5.5], [-1.74, 0.686, 5.5], [-8.696, 0.686, 5.5], [-4.0, -4.5, 6.013], [-10.957, -4.5, 6.013], [-4.0, -0.437, 6.013], [-10.349, -2.422, 6.047], [-3.392, 1.641, 6.047], [-3.392, -2.422, 6.047], [-6.436, -4.5, 6.013], [-6.436, 3.626, 6.013], [-6.436, -0.437, 6.013], [-7.044, -2.422, 6.047], [-7.044, -6.485, 6.047], [-7.044, 1.641, 6.047], [-8.696, -1.335, 6.594], [-8.696, -5.398, 6.594], [-1.74, -1.335, 6.594], [-12.175, -2.424, 6.922], [-5.218, 1.639, 6.922], [-5.218, -2.424, 6.922], [-7.523, -3.39, 7.808], [-7.523, -7.452, 7.808], [-7.523, 0.673, 7.808], [-9.87, -3.39, 7.808], [-2.913, 0.673, 7.808], [-2.913, -3.39, 7.808], [-6.936, -1.365, 7.744], [-6.936, -5.427, 7.744], [-6.936, 2.698, 7.744], [-10.457, -1.364, 7.745], [-10.457, -5.427, 7.745], [-3.5, -1.364, 7.745], [-5.218, -4.402, 8.351], [-12.174, -4.402, 8.351], [-5.218, -0.339, 8.351], [-8.696, -1.292, 8.962], [-8.696, -5.355, 8.962], [-1.739, -1.292, 8.962], [-11.001, -2.297, 9.569], [-4.044, 1.766, 9.569], [-4.044, -2.297, 9.569], [-6.39, -6.36, 9.569], [-6.39, 1.766, 9.569], [-6.39, -2.297, 9.569], [-10.435, -0.265, 9.569], [-10.435, -4.328, 9.569], [-3.478, -0.265, 9.569], [-6.956, -0.265, 9.569], [-6.956, -4.328, 9.569], [-6.956, 3.798, 9.569], [-8.68, -3.295, 10.201], [-1.745, 0.761, 10.164], [-8.719, 0.758, 10.167], [-5.202, -4.246, 10.789], [-12.184, -4.246, 10.768], [-5.217, -0.212, 10.762], [-7.5, -1.225, 11.354], [-7.498, -5.263, 11.35], [-7.524, 2.851, 11.332], [-9.886, -1.193, 11.408], [-9.869, -5.299, 11.305], [-2.946, -1.185, 11.374], [-6.923, -3.233, 11.399], [-6.939, -7.288, 11.395], [-6.958, 0.832, 11.271], [-10.426, -3.23, 11.339], [-3.524, 0.832, 11.395], [-3.495, -3.22, 11.429], [-12.138, -2.167, 12.118], [-5.215, 1.864, 12.053], [-5.227, -2.181, 12.135], [-8.714, -3.144, 12.579], [-1.744, 0.81, 12.502], [-8.671, 0.938, 12.502], [-3.914, -4.115, 13.293], [-10.99, -4.186, 13.035], [-4.096, -0.091, 13.237], [-10.383, -2.12, 13.365], [-3.521, 1.889, 13.308], [-3.464, -2.13, 13.159], [-6.391, -4.184, 13.194], [-13.393, -4.224, 13.132], [-6.439, 0.069, 13.059], [-6.893, -2.13, 13.248], [-6.945, -6.268, 13.142], [-7.033, 1.931, 13.806], [-8.48, -1.063, 13.608], [-8.778, -5.242, 13.444], [-1.852, -1.116, 13.677], [-8.472, 0.948, 15.163], [-10.825, 2.262, 15.195], [-12.126, -0.082, 15.414], [-12.07, -2.73, 14.738], [-14.224, -4.588, 15.434], [-13.15, 3.587, 15.364], [-14.458, 1.164, 15.128], [-14.322, -1.667, 15.199], [-16.573, -3.181, 15.145], [-9.871, -1.498, 15.417], [-16.915, -0.205, 15.237], [-19.043, -2.04, 14.733], [-6.738, 1.49, 17.147], [-9.101, 2.844, 17.183], [-10.27, 0.486, 17.208], [-11.532, -1.865, 17.272], [-12.467, -4.28, 17.187], [-11.38, 4.196, 17.142], [-12.604, 1.829, 17.174], [-13.81, -0.476, 17.346], [-14.91, -2.919, 17.304], [-14.922, 3.203, 17.188], [-16.097, 0.875, 17.325], [-17.206, -1.602, 17.279], [-8.536, 0.996, 19.137], [-10.855, 2.351, 19.137], [-12.014, -0.019, 19.137], [-13.174, -2.389, 19.137], [-14.333, -4.759, 19.137], [-13.174, 3.705, 19.137], [-14.333, 1.335, 19.137], [-15.493, -1.035, 19.137], [-16.652, -3.405, 19.137], [-9.696, -1.374, 19.137], [-17.812, 0.319, 19.137], [-18.971, -2.051, 19.137], [-6.797, 1.504, 21.032], [-9.116, 2.858, 21.032], [-10.275, 0.488, 21.032], [-11.435, -1.882, 21.032], [-12.594, -4.252, 21.032], [-11.435, 4.213, 21.032], [-12.594, 1.843, 21.032], [-13.754, -0.527, 21.032], [-14.913, -2.897, 21.032], [-14.913, 3.197, 21.032], [-16.072, 0.827, 21.032], [-17.232, -1.543, 21.032]]}, "notes_on_the_results": {"warnings": ["The first layer's atoms have moved sideways against one another by 0.5 Å in rms, so that layer has turned or rearranged under the rest of the film, and the results are for that structure. In PET-MAD this placing takes 3.87 J/m² to part, against a median of 3.82 for all 16."]}, "run_times": ["search of a film's placings with PET-MAD (138 atoms): 167 s on 16 vCPUs (Intel Xeon).", "r²SCAN+rVV10 relaxation of a slab, 5 runs (48 to 138 atoms): 29 to 921 s each on 16 vCPUs (AMD EPYC, Intel Xeon)."]}